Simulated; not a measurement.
{"formula": "CdTe", "space_group": "F-43m", "property": "the electronic permittivity and Born charges in a chosen functional, on the same structure", "method": {"name": "the electrons' response, starting from the crystal as relaxed in r²SCAN+rVV10", "program": "our DFT code", "settings": {"functional": "hse06"}, "run_in": "HSE06", "as_run": ["Our DFT code calculated the response to a field by perturbation theory in HSE06, on the structure from r²SCAN+rVV10."], "by_quantity": ["birefringence: HSE06, on the structure from r²SCAN+rVV10, of the electrons alone, at long wavelengths; in size", "electronic permittivity: HSE06, on the structure from r²SCAN+rVV10", "refractive index: HSE06, on the structure from r²SCAN+rVV10, of the electrons alone, at long wavelengths"], "in_general": "Perturbation theory in the chosen functional, with no U, gives the electrons' response to a uniform field, with local fields and exchange and correlation. The structure and magnetic order stay the ground state's, so a difference between functionals is the electrons' alone. Against about 20 crystals' measurements, the mean permittivity in PBEsol was typically 10% high, in r²SCAN 4% high and in HSE06 2% off, more at narrow gaps. Our DFT code, or in a repeat VASP, gives the permittivity and the Born charges, and our own scripts impose the crystal's symmetry and the charges' sum rule, and take square roots for the indices."}, "notes": ["Our DFT code calculated the response to a field by perturbation theory in HSE06, on the structure from r²SCAN+rVV10."], "structure": {"cell": {"a": 6.52}, "sites": [["Cd", "4a", 0, 0, 0], ["Te", "4c", 0.25, 0.25, 0.25]], "relaxed_in": "r²SCAN+rVV10", "starting_structure": "a measured one from the Crystallography Open Database"}, "values": {"electronic_permittivity_in_HSE06": 7.04, "refractive_index_in_HSE06": 2.654, "birefringence_in_HSE06": 0}, "notes_on_the_results": {"notes": ["Electronic permittivity ε∞, with the ions held: 7.04. Well below the gap and above the vibrations, the mean gives a refractive index of 2.654.", "Born charges in e, as means over directions: Cd +2.21, Te −2.21."]}, "run_times": {"this_calculation": ["Our DFT code, HSE06 single point (2 atoms, 5×5×5 k-mesh): 6 s on 16 vCPUs (Intel Xeon).", "Our DFT code, HSE06 DFPT permittivity and Born charges with their ground state (2 atoms, 5×5×5 k-mesh, 8×8×8 non-uniform k-mesh for the field's response in a reduced basis, 3×3×3 k-mesh for the exact exchange in that response): 2.9 min on 16 vCPUs (Intel Xeon).", "Together these used 47 vCPU-minutes."]}}